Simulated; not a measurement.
{"formula": "C2H4AlCl4Cu", "space_group": "Pna2_1", "property": "point defect", "of": {"defect": "Cl vacancy", "site_is_one_of": [["Cl", "4a", 0.0808, 0.9366, 0.0133], ["Cl", "4a", 0.1327, 0.2607, 0.5071], ["Cl", "4a", 0.1683, 0.5902, 0.2672], ["Cl", "4a", 0.1671, 0.5888, 0.7548]]}, "method": {"name": "r²SCAN+rVV10 supercell at one k-point, searched from several starting structures in PBEsol, corrected for its size, and set against HSE06's band edges", "program": "VASP 6.6.1, with our DFT code for the band edges and the permittivity, and pydefect 0.10.1 for the correction", "known_error": "Seven anion vacancies' levels were 0.6 eV from measured ones on average; formation energies were 0.5 eV off for Schottky and Frenkel pairs, nearly all in halides, and a like calculation of neutral oxygen vacancies was 0.8 eV off."}, "notes": ["Only the nearest neighbours are listed, so longer bonds may be left out.", "The remaining notes are on the crystal's structure and ground state.", "r²SCAN binds monovalent Cu in halides too weakly against divalent Cu and the metal, by 0.3 to 0.5 eV for each Cu atom in our tests against measurement. So it makes the real CuCl, CuBr and CuI unstable, and halides with less Cu too stable.", "r²SCAN+rVV10 puts Cu's and Ag's filled d levels too high, so such a compound's gap is typically 1 to 2 eV too narrow, and can close."], "caution": "Some of these results are doubtful; see the notes after them.", "structure": {"cell": {"a": 7.172, "b": 15.785, "c": 6.921}, "sites": [["Cu", "4a", 0.0766, 0.0823, 0], ["Al", "4a", 0.187, 0.1295, 0.509], ["C", "4a", 0.0639, 0.8058, 0.5023], ["C", "4a", 0.1886, 0.8717, 0.5156], ["H", "4a", 0.0175, 0.7722, 0.6306], ["H", "4a", 0.0347, 0.7757, 0.3645], ["H", "4a", 0.2409, 0.3956, 0.8879], ["H", "4a", 0.2566, 0.3917, 0.1545], ["Cl", "4a", 0.0808, 0.9366, 0.0133], ["Cl", "4a", 0.1327, 0.2607, 0.5071], ["Cl", "4a", 0.1683, 0.5902, 0.2672], ["Cl", "4a", 0.1671, 0.5888, 0.7548]], "relaxed_in": "r²SCAN+rVV10", "starting_structure": "a measured one from the Crystallography Open Database"}, "values": {"stable_charges": null, "transition_levels": null, "formation_energy_with_fermi_level_at_valence_band_top_eV": null, "formation_energy_with_fermi_level_in_mid_gap_eV": null}, "ground_state": {"method": "r²SCAN+rVV10", "program": "our DFT code", "energy_above_hull_meV_per_atom": 63, "magnetic_order": "none"}, "notes_on_the_results": {"notes": ["Charges from +3 to −1 were calculated, in a supercell of 96 atoms whose images lie 10.0 Å apart. There, at one mean-value k-point, away from Γ, VASP relaxed 17 defect structures with PBEsol, and then, with r²SCAN+rVV10, the best at each charge that the defect held. A relaxation stops, often at its first step in the second functional, once it is predicted to gain under 4 meV more in the first or 8 meV in the second, and that gain is counted. One that runs out of steps may have up to 50 meV left. The size correction (after Kumagai and Oba) uses a static permittivity taken as 3.5 to 15.1 by axis. In our DFT code's perturbation theory with r²SCAN a polar vibration is too near zero in frequency to fix the permittivity, and that vibration is taken as real and very soft. Of the four sites that Cl has, only three were calculated.", "The band edges are HSE06's, by our DFT code, 5.4 eV apart. Aligned by the mean electrostatic potential, HSE06's valence-band top lies 1.08 eV below r²SCAN+rVV10's, and its conduction-band bottom 0.42 eV above r²SCAN+rVV10's, whose gap is 3.87 eV with the supercell's settings. Unless it is said below, a deep level stays put while those edges move, so its depth changes by that edge's shift.", "The defect's levels aren't settled, since at a charge of +3, +2, +1 and 0 a run didn't finish or didn't settle.", "The study goes on without counting those runs of the defect, so none of the numbers below is settled. That leaves no calculated state at a charge of +3 and +2, though one there may be stable. It may lie far lower, so any formation energy below may be far too high, and any charge beyond those that were calculated is a guess. As the Fermi level rises through the gap, the defect's charge goes from +1 to 0, then −1. (+1/0) lies 2.73 eV above the valence-band top and 2.65 eV below the conduction-band bottom. (0/−1) lies 3.44 eV above the valence-band top and 1.93 eV below the conduction-band bottom.", "At a charge of +1, one Al atom nearby moves 1.1 Å away from the site, and then has 3 Cl at 2.06 to 2.14 Å, 1 H at 2.12 Å and 1 C at 2.39 Å. At a charge of 0, with one unpaired electron and 71% of the atoms' spin on one Cu and one C, one Al atom nearby moves 1.5 Å away from the site, and then has 1 C at 2.01 Å, 3 Cl at 2.12 to 2.20 Å and 1 H at 2.37 Å. At a charge of −1, its nearest Al (at first 2.14 Å away) moves about 0.35 Å inwards, and its nearest Cu (at first 2.55 Å away) moves about 0.5 Å inwards.", "Formation energy, not settled: 2.52 eV with the Fermi level in mid-gap (−0.17 eV at the valence-band top and 0.62 eV at the conduction-band bottom), with a chemical potential, counted from the element at 0 K, of −1.27 eV for Cl, in equilibrium with elemental C, elemental Cu, solid CH₄ from the Materials Project and solid Cu₃Cl₄ from OQMD. By these energies the crystal can't form from Cl₂ and H₂ at 1000 K and 1 bar (−1.20 eV for Cl and −0.71 eV for H), so, of the growths that its competing phases allow, the one that needs the least of those gases is taken, whether or not it is the best. Where the energy is below zero, the defect would form until it had moved the Fermi level. These energies put the crystal 63 meV per atom above its competing phases of other formulas, so it is taken as level with them, which narrows the chemical potentials' range or fixes them.", "At a charge of 0 the defect can capture a hole from the valence-band top, which frees 2.73 eV. Its luminescence isn't settled, since the run at a charge of +1 with the atoms held didn't finish.", "At a charge of +3, +2, +1 and 0 at least one starting structure didn't settle, or rearranged the whole cell, and is left out. It didn't settle on every site, so a lower one may have been missed.", "The remaining notes are on the crystal's structure and ground state.", "Its volume ends 6% smaller than in the measured structure from which it began. The calculation leaves out thermal and zero-point expansion."]}, "run_times": {"this_property": ["Our DFT code, r²SCAN single point (48 atoms, 18 k-points): 24 s on 4 vCPUs (AMD EPYC).", "Our DFT code, r²SCAN single point (48 atoms, 60 k-points): 30 s on 16 vCPUs (AMD EPYC).", "Our DFT code, r²SCAN single point with band energies, 3 runs (48 atoms): from 21 s (18 k-points, bands at 16 k-points) to 35 s (18 k-points, bands at 37 k-points) on 16 vCPUs, summing to 88 s.", "Our DFT code, HSE06 single point with band energies (48 atoms, 8 k-points, bands at 1 k-point): 2.8 min on 32 vCPUs (Intel Xeon).", "Our DFT code, r²SCAN DFPT Γ-point phonons, permittivity and Born charges with their ground state (48 atoms, 18 k-points, further k-points of its own for the field's response): 5.1 min on 16 vCPUs (Intel Xeon).", "pydefect, finite-size charge corrections, 10 runs: 2 to 6 s each on 4 vCPUs (AMD EPYC), summing to 33 s.", "Its runs, timed or not, include those on the perfect crystal, and any on an element, but not those behind its hull of competing phases."]}}